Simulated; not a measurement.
{"formula": "C24H14O4", "space_group": "P-1", "property": "spin–orbit splittings at the band edges", "method": {"name": "r²SCAN with spin–orbit coupling", "program": "dft", "known_error": "In our tests on 11 semiconductors with no atom heavier than tellurium, r²SCAN's split-off energies were typically 5% under the measured ones (in Carrier and Wei, arXiv:cond-mat/0403409), while its gaps are usually too narrow, and its spin splittings have had only one test against measurement (Sakano et al., arXiv:1205.3005)."}, "notes": ["The bands, and so the gap, were made self-consistent with spin–orbit coupling, with no atom moved.", "The crystal has an inversion, which with time reversal keeps every level twofold, so no band's spins are split.", "Coordinates of k are in the reciprocal axes of the conventional cell.", "The remaining notes are on the crystal's structure and ground state.", "In a crystal of molecules, the gap in r²SCAN+rVV10 was typically 35 to 45% narrower than by G₀W₀ in our tests."], "values": {"r²SCAN_gap_without_the_coupling_eV": 2.44, "r²SCAN_gap_with_the_coupling_eV": 2.44, "valence_top_at": "Γ", "conduction_bottom_at": "near k = (0.08, 0.4, −0.38)", "valence_spin_splitting_meV": 0, "valence_spin_splitting_coefficient_α_eV_Å": 0, "conduction_spin_splitting_meV": 0, "conduction_spin_splitting_coefficient_α_eV_Å": 0}, "structure": {"cell": {"a": 7.331, "b": 7.802, "c": 8.336, "alpha": 82.92, "beta": 76.87, "gamma": 59.92}, "sites": [["C", "2i", 0.0502, 0.3172, 0.446], ["C", "2i", 0.1398, 0.515, 0.5815], ["C", "2i", 0.1881, 0.3322, 0.5264], ["C", "2i", 0.2144, 0.6417, 0.1239], ["C", "2i", 0.224, 0.7971, 0.1798], ["C", "2i", 0.2401, 0.477, 0.8634], ["C", "2i", 0.2399, 0.6267, 0.9551], ["C", "2i", 0.2619, 0.9318, 0.0696], ["C", "2i", 0.2729, 0.7638, 0.8458], ["C", "2i", 0.2842, 0.5248, 0.678], ["C", "2i", 0.2862, 0.9174, 0.9009], ["C", "2i", 0.2839, 0.7208, 0.6762], ["H", "2i", 0.0914, 0.1725, 0.407], ["H", "2i", 0.1861, 0.5366, 0.2086], ["H", "2i", 0.2021, 0.8148, 0.311], ["H", "2i", 0.2702, 0.0512, 0.1158], ["H", "2i", 0.335, 0.2002, 0.5463], ["H", "2i", 0.3096, 0.0249, 0.8167], ["H", "2i", 0.451, 0.4111, 0.6315], ["O", "2i", 0.2171, 0.3371, 0.9199], ["O", "2i", 0.2913, 0.8236, 0.555]], "relaxed_in": "r²SCAN+rVV10", "starting_structure": "a measured one from the Crystallography Open Database"}, "ground_state": {"method": "r²SCAN+rVV10", "program": "dft", "energy_above_hull_meV_per_atom": 229, "magnetic_order": "none"}, "notes_on_the_results": {"notes": ["Without the coupling, neither edge is a threefold level that lies clear of the other bands, so no split-off energy is given.", "The remaining notes are on the crystal's structure and ground state.", "Its volume ends 7% smaller than in the measured structure from which it began. The calculation leaves out thermal and zero-point expansion."]}, "run_times": {"this_property": ["r²SCAN single point, 2 runs (42 atoms): 10 s (36 k-points) and 21 s (120 k-points) on 16 vCPUs (Intel Xeon).", "r²SCAN single point with band energies, 3 runs (42 atoms, 36 k-points): from 11 s (bands at 32 k-points) to 22 s (bands at 117 k-points) on 16 vCPUs (Intel Xeon), summing to 44 s.", "r²SCAN+SOC single point with band energies (42 atoms, 36 k-points, with a search for the band edges over many further k-points): 30 s on 16 vCPUs (Intel Xeon).", "Together these used 28 vCPU-minutes."]}}